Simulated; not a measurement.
{"formula": "BaV3(BO3)4", "space_group": "P1", "property": "dielectric response", "method": {"name": "PBEsol+U (U = 2.4 eV on V) perturbation theory, at 0 K, in its magnetic order", "program": "dft", "known_error": "In our tests of PBEsol on magnetic insulators, nearly all with a U, the electronic permittivity was typically 17% above the measured one (17 crystals, whose mean errors ran from 5 to 40%), and the static one typically 15% off, mostly too high, and at worst by about 43% (19, many measured at room temperature)."}, "notes": ["The indices and the reflectance, at normal incidence, hold well below the gap and above the vibrations, and the polarisability is by Clausius and Mossotti's relation. A single permittivity is a mean over directions, and the single index and the reflectance follow from the mean electronic permittivity. The principal indices are listed lowest first, and the birefringence is their spread.", "Tensors have x along a and y in the plane of a and b, and a Born tensor is that of the atom at its site's listed position, with a row for each direction of the field. An element's sites are numbered in the structure's order.", "The listed frequencies are harmonic, at Γ and transverse, with each degenerate set given once. Stability away from Γ wasn't calculated.", "The static permittivity is for a cell that keeps its shape, so it leaves out any part from a piezoelectric strain.", "The remaining notes are on the crystal's structure and ground state.", "In our tests on oxides, the gap in r²SCAN with a U missed measured ones by 0.5 eV on average, and was about as often too wide as too narrow.", "r²SCAN+U can choose the wrong magnetic order, or give one to a crystal that really has none.", "With a U, an order of the d orbitals can distort a crystal far more than it really does."], "caution": "Some of these results are doubtful; see the notes after them.", "structure": {"cell": {"a": 6.088, "b": 6.166, "c": 6.182, "alpha": 103.59, "beta": 103.27, "gamma": 102.89}, "sites": [["Ba", "1a", 0, 0, 0], ["V", "1a", 0.4389, 0.9916, 0.5547], ["V", "1a", 0.5517, 0.4365, 0.9904], ["V", "1a", 0.993, 0.5435, 0.441], ["B", "1a", 0.0569, 0.4976, 0.9378], ["B", "1a", 0.4976, 0.9328, 0.0586], ["B", "1a", 0.502, 0.4975, 0.5034], ["B", "1a", 0.9381, 0.0529, 0.4995], ["O", "1a", 0.0242, 0.6023, 0.7735], ["O", "1a", 0.0844, 0.9072, 0.4943], ["O", "1a", 0.245, 0.4036, 0.981], ["O", "1a", 0.3507, 0.631, 0.4954], ["O", "1a", 0.3988, 0.9736, 0.2324], ["O", "1a", 0.4966, 0.0788, 0.9132], ["O", "1a", 0.5077, 0.3578, 0.6549], ["O", "1a", 0.6003, 0.7582, 0.0157], ["O", "1a", 0.6462, 0.4931, 0.3574], ["O", "1a", 0.7666, 0.0142, 0.6031], ["O", "1a", 0.9029, 0.4786, 0.0734], ["O", "1a", 0.9744, 0.2255, 0.3981]], "relaxed_in": "r²SCAN+U (U = 1 eV on V)", "starting_structure": "a calculated one from the Alexandria database"}, "values": {"static_permittivity": 17.4, "electronic_permittivity": 8.12, "ionic_permittivity": 9.24, "refractive_index": 2.85, "principal_refractive_indices": [2.436, 2.856, 3.203], "birefringence": 0.767, "reflectance_below_the_gap": 0.231, "electronic_polarisability_Å3_per_formula_unit": 35.0, "static_permittivity_tensor": [[20.3, -0.4, 0], [-0.4, 14.2, 2.2], [0, 2.2, 17.6]], "electronic_permittivity_tensor": [[8.35, -1.17, -0.79], [-1.17, 6.53, 0.69], [-0.79, 0.69, 9.46]], "born_charges_e": [{"site": "Ba", "mean": 2.9, "tensor": [[3.04, -0.02, 0.1], [-0.19, 2.89, 0.01], [-0.09, 0.01, 2.76]]}, {"site": "V1", "mean": 3.34, "tensor": [[4.42, 0.79, 0.29], [0.26, 2.34, -0.19], [-0.09, -1.24, 3.25]]}, {"site": "V2", "mean": 5.18, "tensor": [[6.53, 0.09, 0.36], [-0.3, 4.9, 0.11], [0.06, 0.42, 4.12]]}, {"site": "V3", "mean": 3.42, "tensor": [[3.8, 0.2, -0.31], [0.28, 4.07, 0.63], [0.76, 0.11, 2.4]]}, {"site": "B1", "mean": 2.58, "tensor": [[4.71, -0.3, -0.95], [-0.01, 1.67, -0.61], [-0.34, -0.25, 1.34]]}, {"site": "B2", "mean": 2.66, "tensor": [[2.15, -0.87, -0.72], [-0.85, 3.59, -0.9], [-1.05, -0.14, 2.24]]}, {"site": "B3", "mean": 2.63, "tensor": [[3.09, 0.08, -1.5], [-0.51, 1.9, -0.58], [-0.94, -1.78, 2.9]]}, {"site": "B4", "mean": 2.64, "tensor": [[3.52, -0.2, -0.97], [-0.49, 2.81, -0.71], [-0.62, -0.8, 1.59]]}, {"site": "O1", "mean": -1.8, "tensor": [[-1.87, 0.33, 0.64], [0.22, -1.8, -0.27], [-0.08, 0.47, -1.72]]}, {"site": "O2", "mean": -2.19, "tensor": [[-2.95, 0.64, -0.01], [0.17, -2.45, -0.18], [-0.49, -0.06, -1.16]]}, {"site": "O3", "mean": -2.32, "tensor": [[-5.06, -0.33, -0.1], [0.07, -1.29, 0.03], [0.69, 0.01, -0.61]]}, {"site": "O4", "mean": -1.83, "tensor": [[-2.39, 0.31, 0.07], [-0.04, -2.14, -0.2], [-0.2, 0.45, -0.97]]}, {"site": "O5", "mean": -2.0, "tensor": [[-1.96, 0.13, 0.29], [0.1, -1.52, 0.76], [0.69, -0.03, -2.52]]}, {"site": "O6", "mean": -2.38, "tensor": [[-1.37, 0.4, 0.23], [0.23, -3.44, 0.61], [0.17, 0.37, -2.32]]}, {"site": "O7", "mean": -1.52, "tensor": [[-1.02, -0.83, 0.71], [0.1, -1.17, 0.48], [0.36, 2.12, -2.38]]}, {"site": "O8", "mean": -2.16, "tensor": [[-1.76, 0.67, 0.19], [0.44, -3.78, -0.35], [-0.21, -0.77, -0.94]]}, {"site": "O9", "mean": -2.48, "tensor": [[-3.19, -0.43, 1.0], [0.15, -0.91, 0.21], [0.24, 0.5, -3.36]]}, {"site": "O10", "mean": -2.25, "tensor": [[-4.13, -0.42, 0.08], [0.22, -1.16, 0.43], [0.93, 0.37, -1.46]]}, {"site": "O11", "mean": -2.32, "tensor": [[-4.15, -0.18, 0.12], [-0.14, -1.33, 0.51], [-0.02, 0.12, -1.48]]}, {"site": "O12", "mean": -2.09, "tensor": [[-1.41, -0.06, 0.45], [0.28, -3.17, 0.21], [0.23, 0.15, -1.68]]}], "infrared_active_frequencies_cm-1": [51, 85, 88, 140, 154, 161, 172, 178, 193, 206, 223, 229, 231, 249, 257, 266, 275, 280, 292, 298, 308, 320, 335, 353, 357, 377, 381, 391, 397, 410, 421, 440, 472, 540, 546, 579, 581, 605, 627, 633, 647, 651, 684, 697, 702, 901, 943, 959, 988, 1059, 1076, 1124, 1169, 1198, 1287, 1305, 1330], "permittivity_that_each_adds": [1.2, 0.25, 0.28, 0.26, 0.09, 0.11, 0.14, 0.15, 0.02, 0.24, 0.02, 0.03, 0.02, 0.13, 0.13, 0.27, 0.03, 0.49, 0.02, 0.23, 0.36, 0.15, 0.19, 0.2, 0.17, 0.34, 0.22, 0.25, 0.14, 0.22, 0.64, 0.9, 0.01, 0.02, 0.02, 0.0, 0.0, 0.02, 0.03, 0.07, 0.02, 0.12, 0.01, 0.01, 0.05, 0.02, 0.02, 0.01, 0.01, 0.28, 0.14, 0.13, 0.17, 0.03, 0.02, 0.1, 0.04], "other_optical_frequencies_cm-1": [], "highest_polar_longitudinal_frequency_cm-1": 1365}, "ground_state": {"method": "r²SCAN+U", "program": "dft", "energy_above_hull_meV_per_atom": 73, "magnetic_order": "ferromagnetic"}, "notes_on_the_results": {"notes": ["In r²SCAN+U the gap is under 0.3 eV, so the crystal was relaxed again in PBEsol+U, with a U of 2.4 eV on V. These results are for that crystal, and the structure that is given is the one from which it began. The new cell is 0.8% smaller, and its gap on the k-mesh is 0.34 eV.", "The least direct gap is only 0.34 eV in PBEsol+U, whose gaps are usually too narrow, so the electronic permittivity and the figures that grow with it may be too large. In our tests r²SCAN's ε∞ was 7% above measurement in GaAs, but 29% in Cu₂O, whose band edge has d states.", "Of the 9.24 that the ions add to the mean permittivity, 1.20 comes from the vibration at 51 cm⁻¹ (kinetic energy 49% Ba, 36% O and 11% V) and 0.90 from that at 440 cm⁻¹ (67% O and 31% V). The polar vibrations' mean frequency, weighted by what each adds and taken over inverse squares, is 123 cm⁻¹.", "The lowest optical vibration's kinetic energy is 49% Ba, 36% O and 11% V, and the highest one's 70% B and 30% O.", "With so narrow a gap the electronic permittivity can be far off.", "A separate calculation in HSE06, on the structure that is given, gave a mean electronic permittivity of 4.21. HSE06 was usually the nearer to measurement in our tests on magnets, so this record's electronic permittivity and indices may be too high by more than its known error says. But with so narrow a gap HSE06's can be far off too.", "The remaining notes are on the crystal's structure and ground state.", "The crystal's relaxation began in space group R32 with 20 atoms in the primitive cell, and didn't keep that symmetry."]}, "run_times": {"this_property": ["PBEsol+U single point, 4 runs (spin-polarised): from 31 s (20 atoms, 210 k-points) to 2.2 min (40 atoms, 96 k-points) on 16 vCPUs (Intel Xeon), summing to 4.3 min.", "PBEsol+U search for the lowest filling of the orbitals (40 atoms, 8 k-points, spin-polarised, light settings): 5.1 min on 4 vCPUs (Intel Xeon).", "PBEsol+U relaxation, 2 runs (40 atoms, spin-polarised): 1.7 min (100 k-points, 2 steps) and 4.7 min (48 k-points, 11 steps) on 16 vCPUs (Intel Xeon).", "PBEsol+U single point with band energies, 2 runs (20 atoms, 210 k-points, spin-polarised): 23 s (bands at 67 k-points) and 1.7 min (bands at 367 k-points) on 16 vCPUs.", "PBEsol+U DFPT Γ-point phonons, permittivity and Born charges with their ground state (20 atoms, 210 k-points, 288-point k-mesh for the field's response in a reduced basis, spin-polarised): 6.0 h on 16 vCPUs (Intel Xeon).", "Together these used 100 vCPU-hours."]}}